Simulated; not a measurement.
{"formula": "Sc2Ir5SiB2", "space_group": "P4/mbm", "property": "electric field gradients and quadrupole couplings", "method": {"name": "r²SCAN", "program": "dft", "known_error": "These runs use's own PAW data, which differ from the ground state's."}, "notes": ["The gradients are for atoms at rest. Vzz is the tensor's principal value of largest size. A coupling is the size of eQVzz/h, for the isotope's tabulated quadrupole moment Q (Stone, IAEA, INDC(NDS)-0833, 2021). A site's number counts its element's sites in the structure's order.", "Spin–orbit coupling is left out, which can move the gradients at and beside Ir. In our tests it moved some heavy elements' by next to nothing, and Bi's in Bi₂Se₃ by over half."], "caution": "Some of these results are doubtful; see the notes after them.", "values": {"sites": {"Sc": {"Vzz_1e21_V_per_m2": 2.14, "asymmetry": 0.35, "isotope": "45Sc", "quadrupole_coupling_size_MHz": 11.4, "highest_NQR_line_MHz": 2.41}, "Ir1": {"Vzz_1e21_V_per_m2": 15.1, "asymmetry": 0.72, "Vzz_axis": "along c", "isotope": "191Ir", "quadrupole_coupling_size_MHz": 299, "highest_NQR_line_MHz": 162}, "Ir2": {"Vzz_1e21_V_per_m2": 15.2, "asymmetry": 0.42, "Vzz_axis": "along c", "isotope": "191Ir", "quadrupole_coupling_size_MHz": 300, "highest_NQR_line_MHz": 154}, "Si": {"Vzz_1e21_V_per_m2": 1.93, "asymmetry": 0.0}, "B": {"Vzz_1e21_V_per_m2": -0.35, "asymmetry": 0.2, "isotope": "11B", "quadrupole_coupling_size_MHz": 0.339, "highest_NQR_line_MHz": 0.171}}}, "structure": {"cell": {"a": 9.187, "c": 3.108}, "sites": [["Sc", "4g", 0.1753, 0.6753, 0], ["Ir", "2c", 0, 0.5, 0.5], ["Ir", "8j", 0.0704, 0.2123, 0.5], ["Si", "2a", 0, 0, 0], ["B", "4g", 0.3761, 0.8761, 0]], "relaxed_in": "r²SCAN", "starting_structure": "a measured one from the Crystallography Open Database"}, "ground_state": {"method": "r²SCAN", "program": "dft", "energy_above_hull_meV_per_atom": 0, "magnetic_order": "none"}, "notes_on_the_results": {"notes": ["By Löwdin's projections in the DFT code, Ir1's d orbitals hold 7.89 electrons, and dxy + dx²−y² − (dxz + dyz)/2 − dz² is +0.01, with z along the axis of Vzz; Ir2's d orbitals hold 7.99 electrons, and dxy + dx²−y² − (dxz + dyz)/2 − dz² is +0.02, with z along the axis of Vzz. These counts move charge from anions to cations, so they compare only between sites with like neighbours, and to about 0.03 electron. A positive imbalance makes Vzz more positive, but uneven p orbitals, which aren't counted, often outweigh it.", "The gradient at Ir1 and Ir2 is less sure than the known error says.", "At Sc, Si and B, a coarser mesh of k-points may change the gradient by up to a quarter, or by 0.04 × 10²¹ V/m² where it is small."]}, "run_times": {"this_property": ["r²SCAN single point with electric field gradients (20 atoms, 700 k-points): 2.9 min on 4 vCPUs (Intel Xeon).", "r²SCAN single point with electric field gradients on a coarser k-mesh as a check (20 atoms, 320 k-points): 89 s on 4 vCPUs (Intel Xeon).", "r²SCAN single point (20 atoms, 320 k-points): 15 s on 16 vCPUs (AMD EPYC).", "Together these used 21 vCPU-minutes."]}}